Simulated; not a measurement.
{"formula": "AgAlTeS", "space_group": "Cc", "property": "large polarons", "method": {"name": "r²SCAN+rVV10, by Fröhlich's model and Feynman's solution of it, from the band masses, the Born charges and the vibrations at Γ, with the response to a field in r²SCAN", "program": "dft", "known_error": "In our tests on six simple semiconductors and halides, the electrons' coupling lay within 20% of the value that follows from measurements in five (listed by Devreese, arXiv:cond-mat/0004497) and was half of it in CuCl (whose measured phonon we took from memory), and holes, edges of d or f bands and compounds of Pb, Bi or Po weren't tested."}, "notes": ["Spin–orbit coupling is left out. Where an edge is made of the levels of Te, other than s levels, it can change that carrier's mass severalfold, and the other values change with the mass.", "Masses are in electron masses, at the polar phonons' energy from each band edge, and α is the Fröhlich coupling. The model leaves out short-range forces, which can trap a carrier whatever its α.", "Here k is in the reciprocal vectors of the cell that is given.", "The remaining notes are on the crystal's structure and ground state.", "r²SCAN+rVV10 puts Cu's and Ag's filled d levels too high, so such a compound's gap is typically 0.6 to 1.1 eV too narrow, and can close."], "values": {"electron_frohlich_coupling": 0.346, "electron_polaron_binding_meV": 12, "electron_polaron_mass_m_e": 0.2, "hole_frohlich_coupling": 0.603, "hole_polaron_binding_meV": 21, "hole_polaron_mass_m_e": 0.56, "mean_longitudinal_polar_phonon_meV": 36}, "structure": {"cell": {"a": 8.503, "b": 8.535, "c": 6.848, "beta": 125.71}, "sites": [["Ag", "4a", 0, 0.1505, 0], ["Al", "4a", 0.0387, 0.3913, 0.498], ["Te", "4a", 0.1625, 0.1333, 0.746], ["S", "4a", 0.1348, 0.3997, 0.2505]], "relaxed_in": "r²SCAN+rVV10", "starting_structure": "a calculated one from the Open Quantum Materials Database"}, "ground_state": {"method": "r²SCAN+rVV10", "program": "dft", "energy_above_hull_meV_per_atom": 61, "magnetic_order": "none"}, "notes_on_the_results": {"notes": ["ε∞ is 6.55 and ε₀ is 8.84, and 1/ε∞ − 1/ε₀, as a mean over directions, is 0.0396. The longitudinal polar modes that screen most lie between 12 and 57 meV. One mean stands for them only roughly.", "Electrons, at Γ: the conductivity mass is 0.18, and α uses ⟨√m⟩² = 0.18. Summed over the polar modes, α is 0.35, and with a mean phonon of 36 meV the length √(ħ/2mω) is 24.3 Å. The polaron is bound by 12.3 meV, and its mass is 0.20.", "Holes, at Γ: the conductivity mass is 0.49, and α uses ⟨√m⟩² = 0.55. Summed over the polar modes, α is 0.60, and with a mean phonon of 35 meV the length √(ħ/2mω) is 14.0 Å. The polaron is bound by 21.4 meV, and its mass is 0.56. With the band's anisotropy, the coupling adds to the polaron's mass, to first order, as α = 0.77 would in a round band. By direction and band, the masses run from about 0.19 to 1.3 or more, so one mass stands for them only roughly. Another valley at the zone-boundary point k = (0, 1, 0), 0.08 eV further from the gap, is left out.", "Each band within 0.12 eV of an edge is calculated out to 0.4 Å⁻¹ from it, and interpolated smoothly between the calculated directions. The conductivity mass is from the carriers' mean squared speed in those bands, by Boltzmann's weights. Their kT is set to two fifths of the phonons' energy, so that a parabolic band's current would be carried at that energy.", "For the coupling and the range of masses, a band is taken as a parabola in each direction, which understates α and the polaron's mass where it flattens further out. Where it doesn't reach the phonons' energy, the parabola is fitted where it comes nearest to that, and is rough. In the coupling, a split-off band counts by its Boltzmann factor at 300 K, or is left out if it's over 0.04 eV away and flat in some direction. A polaron's mass is the conductivity mass times the factor that Feynman's whole solution gives for the ellipsoid that best fits its band."]}, "run_times": {"this_property": ["r²SCAN+rVV10 finite-difference Γ-point phonons with their ground state (8 atoms, 75 k-points): 74 s on 16 vCPUs (AMD EPYC).", "r²SCAN DFPT permittivity and Born charges with their ground state (8 atoms, 75 k-points, 320-point k-mesh for the density and further k-points of its own for the field's response): 60 s on 16 vCPUs (AMD EPYC).", "r²SCAN+rVV10 single point with band energies (8 atoms, 48 k-points, bands at 105 k-points): 15 s on 16 vCPUs (AMD EPYC).", "r²SCAN+rVV10 single point with band energies, 7 runs (8 atoms, 48 k-points): from 12 s to 32 s (both of those: bands at 15 k-points) on 4 vCPUs, summing to 2.8 min.", "Together these used 51 vCPU-minutes."]}}